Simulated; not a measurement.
{"subject": "Diffusion of one Cu adatom on Cu(100) with Pd in a quarter of its top layer", "series": ["Adatoms on Cu(100) with Pd in a quarter of its top layer, in which the adatom changes", "Cu adatoms on Cu(100), with a solute in a quarter of its top layer, in which the solute changes"], "substrate": "The cell has Cu₇₆Pd₄ and one adatom, in 10.07 × 10.07 Å at 90°, and is 22.6 Å high. It was cut from the fcc crystal (a = 3.561 Å in r²SCAN+rVV10), with close-packed rows along x, and its lowest 32 atoms are held. The added element's arrangement is a chosen model, p(2×2), and wasn't compared with others, such as mixed, clustered or misfitted ones. The clean slab was relaxed in each semilocal method, also from one random shake, which found nothing lower by over 0.02 eV. No other reconstruction was tried, whatever the real face does.", "method": {"r²SCAN+rVV10": "Plane-wave PAW in the DFT code, with a cutoff of 450 eV (the middle of a smooth one), 3 × 3 k-points centred on Γ, Gaussian smearing of 0.15 eV extrapolated to zero, and a dipole correction. Sites and saddles were run without spin, unless a test of each found a lower magnetic state. Each site and saddle is converged to 0.03 eV/Å on DFT's own forces, and each saddle's DFT curvature along its path is negative or nearly zero, unless a doubt says otherwise. Forces had an SCF tolerance of 1e-6 eV an atom, which is looser than the default. Each energy had the default, and the program's search for lower electronic states.", "PBEsol": "Converged in the same way at its own lattice constant (+0.1%), with a cutoff of 420 eV. Its points began at r²SCAN+rVV10's, and it had no search of its own for other sites or paths.", "RPBE": "Converged in the same way at its own lattice constant (+3.2%), with a cutoff of 420 eV. Its points began at r²SCAN+rVV10's, and it had no search of its own for other sites or paths.", "search": "The learned potential PET-MAD-S v1.6.0, corrected to this case's 17 r²SCAN+rVV10 points, proposed the structures. From 9 unlike places it found 1 site and traced 2 paths between sites, and 5 exchanges with one surface atom, of which DFT followed the lowest if it came within about 0.6 eV of the hops. Every energy here is DFT's, but which sites a saddle joins, and the stability of each point in other directions, rest on that corrected potential.", "left_out": "The energies have no zero-point or thermal part, and no spin–orbit coupling. The cell is neutral, and the surface has no defects but those named."}, "known_errors": ["No measurement on a strained, capped, alloyed or partly covered metal was compared. Against 87 measured barriers on flat faces, mostly of metals, r²SCAN+rVV10's median error is 26% (0.08 eV), more often too high than too low, which misses our mark of 20%. Between cases that share an adatom or a substrate and differ by over 0.1 eV, it has the right order in 169 of 186 pairs, with a mean error of 47% of the mean difference. The measurements have errors too, and those of different laboratories sometimes differ severalfold. On the 67 that all three have, the median errors are 25% in r²SCAN+rVV10, 26% in PBEsol and 19% in RPBE.", "Against 26 measured adsorption energies of metal atoms, nearly all on metals, r²SCAN+rVV10's median error is 26% (0.53 eV; always guessing the measured median gives 15%), and it binds too strongly in 21. That misses our mark of 10%.", "A harder search from other starts, begun on another potential, was made for 24 random cases of this sort. It changed none of 31 barriers by over 0.03 eV, and 2 more had a value in only one of the searches. Rearranged structures are only met by chance, and it met one over 0.1 eV below the usual search's lowest in 1 of those cases. In one its lowest site was 1.6 eV (20%) higher.", "In 15 random cases on flat metals, two more layers with a finer k-mesh and more vacuum changed barriers by a mean of 0.01 eV (2% of their mean size) and at most 0.03 eV, and adsorption energies by a mean of 0.04 eV (1% or less of their mean size) and at most 0.14 eV. In 1 case the larger cell gave no barrier. In one more the two cells' lowest sites were unlike structures, 2.8 eV apart.", "In 11 random cases on flat metals, a wider cell changed barriers by a mean of 0.01 eV (3% of their mean size) and at most 0.07 eV, and adsorption energies by a mean of 0.04 eV (1% of their mean size) and at most 0.11 eV. In one more the two cells' lowest sites were unlike structures, 1.1 eV apart."], "meanings": "An adsorption energy is from the clean slab and the free atom, and is negative where the atom binds. A barrier for hopping is the highest saddle on the lowest route that was found from the adatom's lowest site to a copy of it, less that site's energy. A structure counts as rearranged, and not as a site, if an atom of the slab has left its place, or if the adatom lies over 2 Å below where it would touch the slab from above (by covalent radii).", "energies_eV": {"barrier for hopping, in the easiest direction": {"r²SCAN+rVV10": 0.63, "PBEsol": 0.635, "RPBE": 0.51}, "adsorption energy": {"r²SCAN+rVV10": -3.413, "PBEsol": -3.373, "RPBE": -2.498}}, "not_found": ["The barrier for exchange with a surface atom isn't given in r²SCAN+rVV10, PBEsol and RPBE, as r²SCAN+rVV10's lowest route slides a whole endless row of the surface, which only so small a cell allows. That route's top lies 0.91, 0.96 and 0.85 eV above the site."], "agreement_between_methods": ["The barrier for hopping spans 0.125 eV among these 3 methods, or 21% of their mean size.", "The adsorption energy spans 0.915 eV among these 3 methods, or 30% of their mean size.", "They agree on the sign of each energy that more than one of them gives."], "rates_per_second": {"about": "At 25, 100, 250 and 400 °C, for crossing one copy of that saddle from the site that its barrier counts from, by transition-state theory with no tunnelling or recrossing. Every method takes r²SCAN+rVV10's prefactors, which treat the adatom alone, on a held slab, as a quantum harmonic oscillator. The prefactors haven't been checked against measurements, and an error of 0.1 eV in a barrier changes a rate 49-fold at 25 °C and 5.6-fold at 400 °C.", "hopping, in the easiest direction": {"prefactor": "3.8e12, 3.8e12, 3.8e12, 3.8e12 (from vibrations of 3.4, 4.1 and 5.2 THz at the site, and 3.3 and 5.8 THz across the saddle)", "r²SCAN+rVV10": "8.5e1, 1.2e4, 3.2e6, 7.2e7", "PBEsol": "7.0e1, 1.0e4, 2.9e6, 6.6e7", "RPBE": "9.1e3, 4.9e5, 4.6e7, 5.7e8", "fastest_over_slowest": "1.3e2, 49, 16, 8.6"}}, "routes_in_r²SCAN+rVV10": {"barrier for hopping, in the easiest direction": "Routes of this height span the whole plane. On the corrected potential one of them has 2 moves, of 2.7 and 2.3 Å, and advances by (0.0, 5.0) Å."}, "sites_and_saddles_in_r²SCAN+rVV10": {"lowest site": {"place": "a fourfold hollow", "nearest_neighbours_A": "1 Cu at 2.35, 2 Cu at 2.41, 1 Pd at 2.48", "height_over_the_clean_slab's_outermost_atom_A": 1.52, "most_displaced_atom_of_the_slab": "Cu, by 0.06 Å", "adatom's_Bader_charge_e": 0.05, "adatom's_Hirshfeld_moment_muB": 0.0, "change_in_the_work_function_eV": -0.18, "atoms_around_the_adatom_A": "Cu 0.00 0.00 0.00; Cu 1.19 -1.19 -1.64; Cu -1.38 -1.15 -1.61; Cu 1.15 1.38 -1.61; Pd -1.40 1.40 -1.51; Cu -0.11 0.11 -3.39; Cu -0.10 -2.41 -3.40; Cu 2.41 0.10 -3.40; Cu 1.15 -3.68 -1.63; Cu 3.69 -1.15 -1.63; Pd -1.36 -3.67 -1.51; Pd 3.67 1.36 -1.51"}, "saddle of the hop": {"energy_over_the_lowest_site_eV": 0.63, "place": "0.3 Å from a bridge", "nearest_neighbours_A": "1 Cu at 2.27, 1 Pd at 2.43", "height_over_the_clean_slab's_outermost_atom_A": 1.82, "most_displaced_atom_of_the_slab": "Cu, by 0.12 Å", "adatom's_Bader_charge_e": 0.09, "adatom's_Hirshfeld_moment_muB": 0.0, "change_in_the_work_function_eV": -0.28, "adatom's_rough_share_of_the_motion_along_the_path": 0.94, "atoms_around_the_adatom_A": "Cu 0.00 0.00 0.00; Cu 0.00 -0.99 -2.05; Pd 0.00 1.58 -1.84; Cu 2.48 -0.94 -1.90; Cu -2.48 -0.94 -1.90; Cu -2.51 1.57 -1.90; Cu 2.51 1.57 -1.90; Pd 0.00 -3.48 -1.81; Cu -1.28 0.31 -3.73; Cu 1.28 0.31 -3.73"}, "saddle of the exchange, whose barrier isn't given": {"nearest_neighbours_A": "1 Cu at 2.24, 2 Cu at 2.30, 1 Pd at 2.63, 1 Pd at 2.64", "height_over_the_clean_slab's_outermost_atom_A": 0.97, "most_displaced_atom_of_the_slab": "Cu, by 1.97 Å, with its neighbours 1 Cu at 2.24, 2 Cu at 2.30, 1 Pd at 2.62, 1 Pd at 2.64, 1 Cu at 2.68 Å", "adatom's_Bader_charge_e": 0.03, "adatom's_Hirshfeld_moment_muB": 0.0, "change_in_the_work_function_eV": 0.01, "adatom's_rough_share_of_the_motion_along_the_path": 0.44, "atoms_around_the_adatom_A": "Cu 0.00 0.00 0.00; Cu 2.24 0.00 0.00; Cu -1.42 1.43 -1.11; Cu -1.49 -1.35 -1.12; Pd 1.12 -2.26 -0.73; Pd 1.12 2.27 -0.74; Cu -0.11 0.04 -2.68; Cu 2.34 0.04 -2.68; Cu -0.14 -2.48 -2.90; Cu -2.64 0.04 -2.85; Cu -0.13 2.58 -2.91; Cu 3.66 1.43 -1.11; Cu -1.19 -3.76 -1.08; Cu 3.73 -1.35 -1.12; Cu -1.22 3.85 -1.10"}}, "clean_surface": {"work_function_eV": {"r²SCAN+rVV10": 4.77, "PBEsol": 4.82, "RPBE": 4.49}, "top_layer's_d_band_centre_from_the_Fermi_level_eV": {"r²SCAN+rVV10": {"Cu": -2.41, "Pd": -2.31}}}, "free_atom": {"moment_muB": {"r²SCAN+rVV10": 1.0, "PBEsol": 1.0, "RPBE": 1.0}}, "run_times": ["r²SCAN+rVV10 relaxation of a bulk metal in the DFT code (1 atoms): 8 s on 8 vCPUs (AMD EPYC).", "r²SCAN+rVV10 relaxation of a clean slab (80 atoms): 378 s on 16 vCPUs (AMD EPYC).", "search for sites and paths on the learned potential PET-MAD-S v1.6.0 (81 atoms): 872 s on 8 vCPUs (AMD EPYC).", "r²SCAN+rVV10 single points that steer the search in the DFT code, 4 runs (81 atoms): 79 to 222 s each on 16 vCPUs (AMD EPYC).", "search for sites and paths on the learned potential PET-MAD-S v1.6.0, corrected to the DFT points so far, 3 runs (81 atoms): 315 to 525 s each on 8 vCPUs (AMD EPYC).", "r²SCAN+rVV10 points that settle a minimum, and its search for lower states, in the DFT code (81 atoms): 380 s on 16 vCPUs (AMD EPYC).", "r²SCAN+rVV10 points that settle a saddle, and its search for lower states, in the DFT code, 2 runs (81 atoms): 550 to 740 s each on 16 vCPUs (AMD EPYC, Intel Xeon).", "r²SCAN+rVV10 single point of a clean slab, with the search for lower states, in the DFT code (80 atoms): 488 s on 16 vCPUs (AMD EPYC).", "r²SCAN+rVV10 states of a free atom in the DFT code (1 atoms): 31 s on 8 vCPUs (AMD EPYC).", "r²SCAN+rVV10 single points for the adatom's vibrations in the DFT code, 2 runs (81 atoms): 185 to 254 s each on 16 vCPUs (AMD EPYC).", "PBEsol relaxation of a bulk metal in the DFT code (1 atoms): 7 s on 8 vCPUs (AMD EPYC).", "PBEsol relaxation of a clean slab, 2 runs (80 atoms): 24 to 268 s each on 16 vCPUs (AMD EPYC, Intel Xeon).", "PBEsol single point of a clean slab, with the search for lower states, in the DFT code (80 atoms): 751 s on 16 vCPUs (Intel Xeon).", "PBEsol states of a free atom in the DFT code (1 atoms): 11 s on 8 vCPUs (AMD EPYC).", "PBEsol points that settle a minimum, and its search for lower states, in the DFT code (81 atoms): 457 s on 16 vCPUs (AMD EPYC).", "PBEsol points that settle a saddle, and its search for lower states, in the DFT code, 2 runs (81 atoms): 238 to 405 s each on 16 vCPUs (AMD EPYC, Intel Xeon).", "RPBE relaxation of a bulk metal in the DFT code (1 atoms): 6 s on 8 vCPUs (AMD EPYC).", "RPBE relaxation of a clean slab, 2 runs (80 atoms): 19 to 389 s each on 16 vCPUs (AMD EPYC).", "RPBE single point of a clean slab, with the search for lower states, in the DFT code (80 atoms): 253 s on 16 vCPUs (AMD EPYC).", "RPBE states of a free atom in the DFT code (1 atoms): 11 s on 8 vCPUs (AMD EPYC).", "RPBE points that settle a minimum, and its search for lower states, in the DFT code (81 atoms): 297 s on 16 vCPUs (AMD EPYC).", "RPBE points that settle a saddle, and its search for lower states, in the DFT code, 2 runs (81 atoms): 254 to 296 s each on 16 vCPUs (AMD EPYC)."]}